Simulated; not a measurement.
{"formula": "Ni8Al", "space_group": "I4/mmm", "property": "magnetocrystalline anisotropy and orbital moments", "method": {"name": "r²SCAN with spin–orbit coupling, in the projected form, by second variation, summed by tetrahedra, without the spins' canting", "program": "dft", "known_error": "On 20 ferromagnetic metals in our tests, given their measured structures and orders, it had the measured easy direction for 16 and the anisotropy constant within a factor of two for 10, but another order can reverse its sign. r²SCAN has no unique form for spins that can tilt. On 60 random magnets with small cells, in the DFT code but with smearing, older PAW data and coarser k-meshes, the spin–orbit part in its multicollinear form, which we trust less, differed from the projected form's by a median of 21%, and had the other sign for 6."}, "notes": ["The anisotropy is for 0 K, and includes the dipolar energy. We haven't tested the orbital moments against measurements.", "An element's sites are numbered as they come in the structure.", "The remaining notes are on the crystal's structure and ground state.", "r²SCAN can give a metal moments that are too large, or that the real one lacks, and can choose the wrong order."], "values": {"anisotropy_constant_MJ_per_m3": -0.36, "anisotropy_energy_meV_per_magnetic_atom": -0.027, "easy_plane_at_right_angles_to": "c", "direction_is_clear_of_the_k_point_error": true, "field_that_turns_it_out_of_the_plane_T": 1.8, "spin_magnetisation_T": 0.51, "orbital_moments_μB": {"spins along c": {"Ni1": 0.036, "Ni2": 0.036}, "spins along a": {"Ni1": 0.033, "Ni2": 0.041}}}, "structure": {"cell": {"a": 7.411, "c": 3.506}, "sites": [["Ni", "8h", 0.3322, 0.3322, 0], ["Ni", "8i", 0.3348, 0, 0], ["Al", "2a", 0, 0, 0]], "relaxed_in": "r²SCAN", "starting_structure": "a calculated one from the Alexandria database"}, "ground_state": {"method": "r²SCAN", "program": "dft", "energy_above_hull_meV_per_atom": 24, "magnetic_order": "ferromagnetic"}, "notes_on_the_results": {"notes": ["Spin–orbit coupling is added to the collinear state by second variation. In r²SCAN the spin moments within atomic spheres are Ni1 0.57, Ni2 0.61, Al −0.04 μB.", "The spins lie in the plane at right angles to c. Along c they cost 0.0267 meV per magnetic atom more, so K = −0.356 MJ/m³, to within about 0.037 from the k-points and how they are summed.", "In meV per magnetic atom, the energy along a less that along c is made of −0.0236 from spin–orbit coupling in second variation with smearing, −0.0034 from removing the smearing and +0.0002 from the dipolar fields between the atoms (without a sample's shape). Half the change in each element's spin–orbit energy is Ni −0.0232, Al −0.0001. That splits what two elements cause together equally between them, and would add up to the first part if second order were exact.", "Orbital moments are means over a site's atoms, projected on orthogonalised (Löwdin) atomic orbitals, in second variation, and positive where parallel to the atom's spin.", "As a magnet it has no easy axis, and so no magnetic hardness.", "The dipolar part is summed over the spin density of the run without spin–orbit coupling. It leaves out each atom's field on itself, taking an atom to be all the points that lie nearest to it.", "In its projected form, r²SCAN sees the spin density only along the direction that is being tested, so a tilt of the spins away from that direction has no exchange field. Symmetry lets the spins cant when they lie along some of these directions. The projected form leaves out the energy of that canting, which can exceed the whole anisotropy, and reverse its sign.", "The finest k-mesh has 3,000 points. The directions' energies are summed on it by tetrahedra, which have no smearing but converge more slowly with the k-mesh. The density, the spin and orbital moments and the elements' shares have a Gaussian smearing of 0.1 eV. The PAW data and the cutoff, of 528 eV, are the defaults of the DFT code."]}, "run_times": {"this_property": ["r²SCAN single point (9 atoms, 375 k-points, spin-polarised): 14 s on 4 vCPUs (Intel Xeon).", "NumPy and SciPy, dipolar sum over the spin density: 4 s on 4 vCPUs (Intel Xeon).", "r²SCAN single point with force-theorem magnetic anisotropy, continued from the converged state (9 atoms, 375 k-points, 3,000-point k-mesh for the non-self-consistent bands, spin-polarised): 1.9 min on 4 vCPUs (Intel Xeon).", "Together these used 8.7 vCPU-minutes."]}}